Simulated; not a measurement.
{"formula": "PrVGe3", "space_group": "P6_3/mmc", "property": "surface energy and work function", "of": {"face": "(0 0 0 1)", "termination": "half a plane of V, with PrGe3 at 1.44 Å beneath it as cut"}, "method": {"name": "r²SCAN on a slab", "program": "our DFT code", "known_error": "In our r²SCAN tests on four faces of Fe and Ni, work functions were 0.25 to 1.0 eV too low, and Fe's mean surface energy matched measurement; other magnets' are untested."}, "notes": ["The slab was started in the crystal's magnetic order, and no other was tried at the face.", "The surface stress is rough: in our test on one face of a metal, it went from 0.8 to 1.9 N/m with the mesh and the thickness.", "The moments are sizes, for each element's outermost atoms, however deep those lie. Each is within a sphere whose radius is about 0.4 of its atom's shortest bond, so a change in that bond at the face changes the value by that alone.", "The cut leaves half of one plane on each side, and a face that ends in a whole plane can have very different values.", "The cut breaks 17.8 Pr–Ge (3.24 Å), 8.9 V–Ge (2.57 Å) and 3.0 V–V (2.89 Å) bonds per nm², for the two new faces together.", "The slab is bare and stoichiometric. A learned potential (PET-OMat) chose its cut and starting positions, from which r²SCAN relaxed it. A reconstruction may have been missed, and no other thickness was tried.", "The remaining notes are on the crystal's structure and ground state.", "Pr is calculated as trivalent, with its 4f electrons held in the core, so their moment and levels are left out. Its PAW file is pslibrary's, regenerated with an added f projector that was set by agreement with VASP.", "r²SCAN can give a metal moments that are too large, or that the real one lacks, and can choose the wrong order."], "values": {"surface_energy_J_per_m2": 1.28, "work_function_eV": 3.67, "tensile_surface_stress_averaged_over_directions_N_per_m": 0.2, "outer_atoms_move_out_from_slab_middle_A": {"V": -0.33}, "moment_within_spheres_of_topmost_atoms_μB": {"V": 1.88}, "their_moment_within_spheres_in_the_crystal_μB": {"V": 1.56}}, "structure": {"cell": {"a": 6.236, "c": 5.776}, "sites": [["Pr", "2c", "1/3", "2/3", 0.25], ["V", "2a", 0, 0, 0], ["Ge", "6h", 0.803, 0.606, 0.25]], "relaxed_in": "r²SCAN", "starting_structure": "a calculated one from the Materials Project", "slab": {"atoms": 40, "thickness_A": 11.6, "surface_cell": {"a": 6.24, "b": 10.8, "gamma": 90.0}}}, "ground_state": {"method": "r²SCAN", "program": "our DFT code", "energy_above_hull_meV_per_atom": 0, "magnetic_order_without_4f_moments": "antiferromagnetic"}, "notes_on_the_results": {"notes": ["Another cut of this face gives 1.27 J/m², as the mean of its two sides."]}, "run_times": {"this_property": ["The learned potential PET-OMat, first guess at the structure, which DFT may not use (10 atoms): 15 s on 4 vCPUs (AMD EPYC).", "The learned potential PET-OMat, screening and relaxations of candidate slabs, 3 runs (at most 96 atoms): from 31 s (1 face) to 2.6 min (12 faces) on 16 vCPUs (AMD EPYC), summing to 4.2 min.", "Our DFT code, r²SCAN relaxation in a fixed cell, 5 runs (spin-polarised, cell with vacuum): from 80 s (20 atoms, 36 k-points, 5 steps) to 12 min (60 atoms, 15 k-points, 6 steps) on 16 vCPUs (Intel Xeon), summing to 28 min.", "Our DFT code, r²SCAN single point, 10 runs (spin-polarised): from 42 s (10 atoms, 972 k-points) to 15 min (60 atoms, 35 k-points, cell with vacuum) on 16 vCPUs (Intel Xeon), summing to 38 min.", "Together these used 19 vCPU-hours.", "These runs were for 5 cuts of its faces together."]}}